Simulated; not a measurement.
{"formula": "TiPd5P", "space_group": "P4/mmm", "property": "Bader charges", "method": {"name": "r²SCAN, with Bader's analysis of the density", "program": "our DFT code", "known_error": "In our tests on over 100 crystals, our DFT code's and VASP's mean charges of an element differed by 0.01 e in the median, and by about 0.3 e at most, in perchlorates, where our DFT code's match a calculation with all the electrons."}, "notes": ["Sites are numbered by element in the order of the structure's list, and are given only where an element's atoms differ by 0.05 e or more.", "A Bader charge is not an oxidation state: in a salt it's usually smaller, and in an alloy it also counts how the atoms share the space.", "Our own script averages the atoms' charges, and gives any maximum of the density on a bond between two like atoms of a non-metal or metalloid to those atoms.", "Electrons between the atoms, as in an electride, count as an atom's unless the density has a maximum there."], "caution": "The crystal's structure or ground state is in some doubt; see the notes after the results.", "values": {"mean_charges_e": {"Ti": 1.59, "Pd": -0.31, "P": -0.02}, "charges_of_unlike_sites_e": {"Pd1": -0.52, "Pd2": -0.26}, "mean_basin_volumes_Å3": {"Ti": 9.7, "Pd": 16.4, "P": 12.8}}, "structure": {"cell": {"a": 3.92, "c": 6.802}, "sites": [["Ti", "1a", 0, 0, 0], ["Pd", "1c", 0.5, 0.5, 0], ["Pd", "4i", 0, 0.5, 0.2883], ["P", "1d", 0.5, 0.5, 0.5]], "relaxed_in": "r²SCAN", "starting_structure": "a calculated one, made by putting other elements into a structure from the Materials Project or the Crystallography Open Database and relaxing it with the learned potential PET-OMat"}, "ground_state": {"method": "r²SCAN", "program": "our DFT code", "energy_above_hull_meV_per_atom": 0, "magnetic_order": "antiferromagnetic"}, "notes_on_the_results": {"notes": ["The remaining notes are on the crystal's structure and ground state.", "DFT often gives a metal weak moments that the real one lacks, so this one's may not be real."]}, "run_times": {"this_property": ["Our DFT code, r²SCAN single point with Bader charges (14 atoms, 512 k-points, spin-polarised): 58 s on 16 vCPUs (AMD EPYC)."]}}